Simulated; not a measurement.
{"formula": "Ba5Mg4Ga", "space_group": "P4/mmm", "property": "Bader charges", "method": {"name": "r²SCAN, with Bader's analysis of the density", "program": "our DFT code", "known_error": "In our tests on over 100 crystals, our DFT code's and VASP's mean charges of an element differed by 0.01 e in the median, and by about 0.3 e at most, in perchlorates, where our DFT code's match a calculation with all the electrons."}, "notes": ["Sites are numbered by element in the order of the structure's list, and are given only where an element's atoms differ by 0.05 e or more.", "A Bader charge is not an oxidation state: in a salt it's usually smaller, and in an alloy it also counts how the atoms share the space.", "Our own script averages the atoms' charges, and gives any maximum of the density on a bond between two like atoms of a non-metal or metalloid to those atoms.", "Electrons between the atoms, as in an electride, count as an atom's unless the density has a maximum there."], "structure": {"cell": {"a": 4.266, "c": 22.021}, "sites": [["Ba", "1a", 0, 0, 0], ["Ba", "2g", 0, 0, 0.2055], ["Ba", "2g", 0, 0, 0.4138], ["Mg", "2h", 0.5, 0.5, 0.1021], ["Mg", "2h", 0.5, 0.5, 0.3081], ["Ga", "1d", 0.5, 0.5, 0.5]], "relaxed_in": "r²SCAN", "starting_structure": "a calculated one from the Alexandria database"}, "values": {"mean_charges_e": {"Ba": 0.94, "Mg": -0.84, "Ga": -1.35}, "charges_of_unlike_sites_e": {"Ba1": 0.89, "Ba2": 0.89, "Ba3": 1.02, "Mg1": -0.89, "Mg2": -0.79}, "mean_basin_volumes_Å3": {"Ba": 35.1, "Mg": 45.7, "Ga": 42.5}}, "ground_state": {"method": "r²SCAN", "program": "our DFT code", "energy_above_hull_meV_per_atom": 50, "magnetic_order": "none"}, "run_times": {"this_property": ["Our DFT code, r²SCAN single point with Bader charges (10 atoms, 256 k-points): 14 s on 4 vCPUs (AMD EPYC)."]}}